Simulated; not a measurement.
{"formula": "C24H22CuN4O4", "space_group": "P-1", "property": "orbital make-up of the electronic states", "method": {"name": "r²SCAN+rVV10, with Löwdin's projections of the states", "program": "our DFT code", "known_error": "In our tests on 61 crystals, our DFT code and VASP agreed within 0.05 eV on a centre and 1 point on a share nine times in ten, but another choice of orbitals often changes a share by 10 to 60% of itself, and typically moves a centre by 0.1 eV, or by 0.3 for an early metal's d and 0.7 for a metal's p."}, "notes": ["Our DFT code projects the states on free atoms' orbitals, made orthogonal by Löwdin's method, and our own script averages over energy, so counts and shares are approximate.", "A shell's centre is the mean energy of the middle 80% of its filled states, over all its element's atoms, and its marks are the means around their 10% and 90% points. Its count includes its share of the bonds, so a formally empty shell has one too.", "What a shell has below the lowest energy that is counted, as in the 2s bands of N, O and F, is left out, so its count can be short.", "Energies are from the valence-band top, and states are counted down to −12 eV. A shell may have gaps between its marks, so its centre is a mean and needn't be a level. Weight in a distant band can pull a mark far out, and the centre too.", "The shares of the highest filled and the lowest empty state are means over any states that are degenerate with them. Those within 0.3 eV can differ, since a flatter band nearby can outweigh that state.", "The rest of the states lies in shells that aren't named, such as most elements' outer s, or in no orbital, as between the atoms. Most metals' empty p shells aren't projected on, so their neighbours' counts and shares take in part of that weight.", "The remaining notes are on the crystal's structure and ground state.", "r²SCAN binds monovalent Cu in oxides too weakly against divalent Cu and the metal, by about 0.1 eV for each Cu atom in our test against measurement. So it makes Cu₂O unstable against CuO and Cu, though the real one is stable.", "Without a U, the gap in r²SCAN+rVV10 of a compound with moments on an open d shell can be several times too narrow.", "r²SCAN+rVV10 can choose the wrong magnetic order, or give one to a crystal that really has none."], "caution": "The crystal's structure or ground state is in some doubt; see the notes after the results.", "structure": {"cell": {"a": 6.41, "b": 7.034, "c": 11.36, "alpha": 92.41, "beta": 98.16, "gamma": 95.72}, "sites": [["N", "2i", 0.2556, 0.6735, 0.9454], ["N", "2i", 0.4012, 0.7471, 0.8747], ["H", "2i", 0.0089, 0.701, 0.767], ["H", "2i", 0.1093, 0.3037, 0.4504], ["H", "2i", 0.0867, 0.5394, 0.1127], ["H", "2i", 0.1549, 0.7505, 0.4109], ["H", "2i", 0.1882, 0.1224, 0.6567], ["H", "2i", 0.2135, 0.7321, 0.2104], ["H", "2i", 0.2422, 0.3694, 0.702], ["H", "2i", 0.3295, 0.5144, 0.2052], ["H", "2i", 0.3447, 0.1914, 0.2915], ["H", "2i", 0.4542, 0.2271, 0.702], ["H", "2i", 0.4625, 0.1935, 0.5071], ["Cu", "1a", 0, 0, 0], ["C", "2i", 0.0584, 0.7211, 0.584], ["C", "2i", 0.1229, 0.7211, 0.7058], ["C", "2i", 0.2062, 0.751, 0.5061], ["C", "2i", 0.2405, 0.6129, 0.1515], ["C", "2i", 0.2669, 0.1805, 0.8431], ["C", "2i", 0.2911, 0.2266, 0.718], ["C", "2i", 0.3389, 0.7511, 0.7512], ["C", "2i", 0.3558, 0.6845, 0.0551], ["C", "2i", 0.4066, 0.1915, 0.0585], ["C", "2i", 0.4203, 0.7812, 0.552], ["C", "2i", 0.4304, 0.2302, 0.9389], ["C", "2i", 0.4886, 0.782, 0.6737], ["O", "2i", 0.0898, 0.0942, 0.8569], ["O", "2i", 0.2489, 0.1149, 0.1019]], "relaxed_in": "r²SCAN+rVV10", "starting_structure": "a measured one from the Crystallography Open Database"}, "values": {"filled_shells": {"N 2p": {"electrons_per_atom": 3.2, "centre_eV": -4.89, "lower_mark_eV": -9.9, "upper_mark_eV": -0.8}, "H 1s": {"electrons_per_atom": 0.7, "centre_eV": -5.81, "lower_mark_eV": -9.6, "upper_mark_eV": -3.7}, "Cu 3d": {"electrons_per_atom": 9.2, "centre_eV": -2.53, "lower_mark_eV": -5.0, "upper_mark_eV": -1.3}, "C 2p": {"electrons_per_atom": 2.7, "centre_eV": -5.36, "lower_mark_eV": -9.3, "upper_mark_eV": -1.6}, "O 2p": {"electrons_per_atom": 4.7, "centre_eV": -4.69, "lower_mark_eV": -8.6, "upper_mark_eV": -1.2}}, "shares_within_0.3_eV_of_the_valence_band_top_percent": {"C 2p": 36, "N 2p": 33, "O 2p": 23, "Cu 3d": 5, "H 1s": 1, "the rest": 1}, "shares_within_0.3_eV_of_the_conduction_band_bottom_percent": {"Cu 3d": 60, "O 2p": 28, "C 2p": 4, "N 2p": 1, "the rest": 6}, "shares_of_the_highest_filled_state_percent": {"N 2p": 34, "C 2p": 31, "O 2p": 23, "Cu 3d": 8, "H 1s": 1, "the rest": 2}, "shares_of_the_lowest_empty_state_percent": {"Cu 3d": 60, "O 2p": 28, "C 2p": 4, "N 2p": 1, "H 1s": 1, "the rest": 6}, "other_spins_edge_below_the_valence_band_top_eV": 0.07, "other_spins_edge_above_the_conduction_band_bottom_eV": 1.19, "top_and_bottom_have_opposite_spins": false}, "ground_state": {"method": "r²SCAN+rVV10", "program": "our DFT code", "energy_above_hull_meV_per_atom": 213, "magnetic_order": "ferromagnetic", "kind_of_order_is_decided_in_this_method": false}, "notes_on_the_results": {"notes": ["The remaining notes are on the crystal's structure and ground state.", "The magnetic order is undecided, since the lowest states are too close to rank with confidence."]}, "run_times": {"this_property": ["Our DFT code, r²SCAN+rVV10 single point with density of states (55 atoms, 48 k-points, 360-point k-mesh for the density of states, spin-polarised): 3.6 min on 16 vCPUs (AMD EPYC)."]}}